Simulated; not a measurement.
{"formula": "In4(P2S6)3", "space_group": "P2_1/c", "property": "relaxed structure and ground state", "method": {"name": "vdW-DF3-opt2", "program": "VASP 6.6.1", "in_general": "The crystal is relaxed with density functional theory in VASP, a plane-wave PAW code, using vdW-DF3-opt2, a nonlocal van der Waals functional, with spin. DFT starts from a learned potential's guess (PET-MAD or PET-OMat) where that lies near the starting structure, and from the starting structure too where the guess goes far. A few collinear magnetic orders are tried wherever a moment survives, and the relaxation keeps the starting symmetry unless such an order lowers it. All this is at 0 K, for perfectly ordered crystals, without zero-point energy, spin–orbit coupling or a Hubbard U. VASP gives the energies, forces and stresses, and our own optimiser moves the atoms and the cell, with the stress corrected for the finite cutoff."}, "notes": ["Its formula, as written here, counts as 2 formula units."], "structure": {"cell": {"a": 6.788, "b": 10.552, "c": 18.253, "beta": 107.52}, "sites": [["In", "4e", 0.0007, 0.1495, 0.3238], ["In", "4e", 0.0018, 0.1794, 0.0115], ["P", "4e", 0.1719, 0.0097, 0.8534], ["P", "4e", 0.1745, 0.5135, 0.6862], ["P", "4e", 0.1736, 0.003, 0.5163], ["S", "4e", 0.2519, 0.5066, 0.5838], ["S", "4e", 0.2507, 0.513, 0.918], ["S", "4e", 0.2523, 0.1751, 0.9172], ["S", "4e", 0.2555, 0.0221, 0.7562], ["S", "4e", 0.2569, 0.659, 0.0828], ["S", "4e", 0.2633, 0.6538, 0.4127], ["S", "4e", 0.2628, 0.6739, 0.7479], ["S", "4e", 0.2643, 0.1505, 0.2443], ["S", "4e", 0.266, 0.1553, 0.5867]], "relaxed_in": "vdW-DF3-opt2", "starting_structure": "a measured one from the Crystallography Open Database", "before_relaxation": {"space_group": "P2_1/c", "cell": {"a": 6.842, "b": 10.528, "c": 18.266, "beta": 107.67}, "sites": [["In", "4e", 0.0017, 0.1505, 0.3237], ["In", "4e", 0.0024, 0.1801, 0.012], ["P", "4e", 0.1702, 0.008, 0.8538], ["P", "4e", 0.1697, 0.5129, 0.6851], ["P", "4e", 0.1706, 0.0023, 0.5161], ["S", "4e", 0.2454, 0.5045, 0.5837], ["S", "4e", 0.2462, 0.5104, 0.918], ["S", "4e", 0.2476, 0.1735, 0.9162], ["S", "4e", 0.2523, 0.0173, 0.7567], ["S", "4e", 0.2518, 0.6574, 0.0814], ["S", "4e", 0.259, 0.6532, 0.4138], ["S", "4e", 0.2588, 0.674, 0.7457], ["S", "4e", 0.261, 0.149, 0.2445], ["S", "4e", 0.2622, 0.155, 0.5847]]}}, "values": {"volume_Å3_per_atom": 22.26, "density_g_per_cm3": 3.26, "formation_energy_eV_per_atom": -0.393, "band_gap_eV": 1.41, "least_direct_gap_eV": 1.49, "magnetic_order": "none"}, "measured": ["Measured at an unlisted temperature: a = 6.842 Å, b = 10.528 Å, c = 18.266 Å and β = 107.67° (Diehl and Carpentier, Acta Crystallographica B 34, 1097, 1978; COD 2106499). The relaxed volume is 0.6% smaller. In the measured cell, the relaxed fractional coordinates put every atom within 0.06 Å of its measured place."], "notes_on_the_results": {"notes": ["Relaxed In₄(P₂S₆)₃ (its formula unit is taken as In₂P₃S₉): space group P2_1/c, 56 atoms in the primitive cell, 22.26 Å³ per atom, 3.26 g/cm³", "Neighbours: In1 and In2 have 6 S at 2.58 to 2.79 Å [InS₆ octahedron, angles 80 to 106°]. P1, P2 and P3 have 3 S at 2.02 to 2.09 Å and 1 P at 2.24 to 2.25 Å. S1, S3 and S5 have 1 P at 2.07 to 2.09 Å and 2 In at 2.67 to 2.79 Å. S2, S4, S6, S7, S8 and S9 have 1 P at 2.02 to 2.04 Å and 1 In at 2.58 to 2.65 Å (P–S–In 97 to 106°). The shortest In–In distance is 3.81 Å.", "The strongest bonds, judged by their lengths, form layers, and the shortest contact between those is S–S at 3.63 Å.", "Formation energy: −0.393 eV per atom, from tetragonal In (space group I4/mmm), black P (space group Cmce; measured enthalpies usually start from red P or else from white P, which lies higher) and orthorhombic S₈ (space group Fddd).", "Magnetism: no moments survive from a start with parallel spins.", "Band gap (vdW-DF3-opt2): 1.41 eV, indirect, from the zone-boundary point k = (0.5, 0, 0) to Γ. The least direct gap is 1.49 eV, at Γ. Here k is in the reciprocal axes of the conventional cell."]}, "run_times": {"this_calculation": ["The learned potential PET-MAD, first guess at the structure, which DFT may not use (56 atoms): 12 s on 4 vCPUs (Intel Xeon).", "VASP, vdW-DF3-opt2 single point (56 atoms, 4 k-points, spin-polarised, light settings): 6.2 min on 32 vCPUs (AMD EPYC).", "The learned potential PET-OMat, finite-difference Hessian to precondition DFT's relaxation, 2 runs (56 atoms): 23 to 28 s each on 4 vCPUs (AMD EPYC).", "VASP, vdW-DF3-opt2 relaxation, 2 runs (56 atoms): 26 min (4 k-points, 8 steps) and 31 min (24 k-points, 3 steps) on 32 vCPUs (AMD EPYC).", "VASP, vdW-DF3-opt2 single point with band energies (56 atoms, 12 k-points, bands at 46 k-points): 47 min on 32 vCPUs (Intel Xeon).", "Together these used 58 vCPU-hours."]}}